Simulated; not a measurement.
{"series": "Guests as interstitials at the coincidence interface of B20 CoSi(001) with Ti-terminated TiN(111)", "what_changes": "the guest", "about": "These values are gathered from the members' own records, and the series may have further members that aren't given here. A pair of members is compared in the methods that have both. The methods disagree on it if two put it in opposite orders, each by more than any stated margin, and it's otherwise too close to tell if one is within that margin. Signs are counted likewise. A percentage is null where the mean size is within the margin. Agreement between methods doesn't show that they're right.", "quantities": [{"quantity": "segregation energy, in eV: the guest's lowest form at the interface less its lowest in the bulk, so negative where it's bound", "methods_and_checks": [{"for": ["H as an interstitial", "C as an interstitial", "N as an interstitial", "O as an interstitial", "F as an interstitial"], "about": "r²SCAN relaxations, from a learned potential's search, with the other methods as single points on those structures, scaled to their own lattices. They're at 0 K, with one guest in a small periodic cell. A guest is kept to its named sort of site, in the bulk too, though it may prefer another. In our tests on 6 cases at interfaces, twice the area moved the lowest segregation energy by 0.04 eV on average (8% of the mean size, and at most 0.11 eV), and the change in the work of separation by 0.07 eV on average (8% of the mean size, and at most 0.18 eV). Harder searches on other potentials found a form over 0.05 eV lower, in the bulk or at the interface, in none of 20 random cases, and on the faces in 4 of 20. None of those tests had a compound wire or SiO2. An added guest in a conducting compound has many forms. Too few measurements could be compared to pass or fail our segregation energies at interfaces. Against the only one, a loosely measured enthalpy at Al's interface with Al₂O₃, r²SCAN bound the guest too weakly, by 57% of the measured size."}, {"for": ["B as an interstitial"], "about": "r²SCAN relaxations, from a learned potential's search, with the other methods as single points on those structures, scaled to their own lattices. They're at 0 K, with one guest in a small periodic cell. A guest is kept to its named sort of site, in the bulk too, though it may prefer another. In our tests on 6 cases at interfaces, twice the area moved the lowest segregation energy by 0.04 eV on average (8% of the mean size, and at most 0.11 eV), and the change in the work of separation by 0.07 eV on average (8% of the mean size, and at most 0.18 eV). Harder searches on other potentials found a form over 0.05 eV lower, in the bulk or at the interface, in none of 20 random cases, and on the faces in 4 of 20. None of those tests had a compound wire or SiO2. An added guest in a conducting compound has many forms. The perfect crystal's energy, from which a segregation energy counts, is corrected to a cell of 432 sites, by r²SCAN's change there, in every method. Too few measurements could be compared to pass or fail our segregation energies at interfaces. Against the only one, a loosely measured enthalpy at Al's interface with Al₂O₃, r²SCAN bound the guest too weakly, by 57% of the measured size."}], "members": [{"member": "H as an interstitial", "note": "r²SCAN gives CoSi moments here that are probably that functional's error, and which have moved its values at such interfaces by up to about 30%. So the other methods are the better guide. In r²SCAN, at the interface, the cell without the guest is magnetic, which may be an artefact.", "r²SCAN": -1.2, "PBEsol": -1.05, "RPBE": -1.08}, {"member": "B as an interstitial", "note": "r²SCAN gives CoSi moments here that are probably that functional's error, and which have moved its values at such interfaces by up to about 30%. So the other methods are the better guide. In r²SCAN, at the interface, the cell without the guest is magnetic, which may be an artefact.", "r²SCAN": -2.7, "PBEsol": -2.64, "RPBE": -2.45}, {"member": "C as an interstitial", "note": "r²SCAN gives CoSi moments here that are probably that functional's error, and which have moved its values at such interfaces by up to about 30%. So the other methods are the better guide. In r²SCAN, at the interface, the cell without the guest is magnetic, which may be an artefact.", "r²SCAN": -4.05, "PBEsol": -4.03, "RPBE": -3.65}, {"member": "N as an interstitial", "note": "r²SCAN gives CoSi moments here that are probably that functional's error, and which have moved its values at such interfaces by up to about 30%. So the other methods are the better guide. In r²SCAN, at the interface, the cell without the guest is magnetic, which may be an artefact.", "r²SCAN": -3.7, "PBEsol": -3.64, "RPBE": -3.43}, {"member": "O as an interstitial", "note": "r²SCAN gives CoSi moments here that are probably that functional's error, and which have moved its values at such interfaces by up to about 30%. So the other methods are the better guide. In r²SCAN, in the perfect crystal, the final single point has forces of up to 0.46 eV/Å, so the form may lie somewhat lower. In r²SCAN, at the interface, the final single point has forces of up to 0.26 eV/Å, so the form may lie somewhat lower. In r²SCAN, at the interface, the cell without the guest is magnetic, which may be an artefact.", "r²SCAN": -4.0, "PBEsol": -3.98, "RPBE": -3.76}, {"member": "F as an interstitial", "note": "r²SCAN gives CoSi moments here that are probably that functional's error, and which have moved its values at such interfaces by up to about 30%. So the other methods are the better guide. In r²SCAN, in the perfect crystal, the final single point has forces of up to 0.46 eV/Å, so the form may lie somewhat lower. In r²SCAN, at the interface, the cell without the guest is magnetic, which may be an artefact.", "r²SCAN": -4.84, "PBEsol": -4.92, "RPBE": -4.61}], "agreement": {"margin": 0.05, "all methods": {"on_each_member's_sign": {"agree": 6, "disagree": 0}, "on_each_pair's_order": {"agree": 14, "disagree": 0, "too_close_to_tell": 1}}, "PBEsol against r²SCAN": {"on_each_member's_sign": {"agree": 6, "disagree": 0}, "on_each_pair's_order": {"agree": 14, "disagree": 0, "too_close_to_tell": 1}, "mean_difference": 0.0383, "mean_absolute_difference_as_percent_of_the_mean_size": 1.9, "mean_absolute_difference_in_changes_between_members_as_percent_of_their_mean_size": 5.8}, "RPBE against r²SCAN": {"on_each_member's_sign": {"agree": 6, "disagree": 0}, "on_each_pair's_order": {"agree": 14, "disagree": 0, "too_close_to_tell": 1}, "mean_difference": 0.252, "mean_absolute_difference_as_percent_of_the_mean_size": 7.4, "mean_absolute_difference_in_changes_between_members_as_percent_of_their_mean_size": 6.8}}}, {"quantity": "change in the ideal work of separation, in eV for each guest, when the interface is parted into two free faces, with the guest on the face of the wire", "methods_and_checks": ["r²SCAN relaxations, from a learned potential's search, with the other methods as single points on those structures, scaled to their own lattices. They're at 0 K, with one guest in a small periodic cell. A guest is kept to its named sort of site, in the bulk too, though it may prefer another. In our tests on 6 cases at interfaces, twice the area moved the lowest segregation energy by 0.04 eV on average (8% of the mean size, and at most 0.11 eV), and the change in the work of separation by 0.07 eV on average (8% of the mean size, and at most 0.18 eV). Harder searches on other potentials found a form over 0.05 eV lower, in the bulk or at the interface, in none of 20 random cases, and on the faces in 4 of 20. None of those tests had a compound wire or SiO2. An added guest in a conducting compound has many forms. This sort missed its lab check, of the sign of a guest's effect on adhesion. With the guest in the lowest form that counted on either face, r²SCAN (in some cases r²SCAN+rVV10) had the right sign in 12 of 13 cases where it lowers a measured adhesion, and in 6 of 11 where it raises one (3 of 11 before we found values on oxides' faces unsound, and stopped counting them). With the guest kept on the wire's face those were 9 of 13 and 9 of 11. Most of the measurements are loose, and a bare face can be far more reactive than a real one."], "members": [{"member": "H as an interstitial", "note": "r²SCAN gives CoSi moments here that are probably that functional's error, and which have moved its values at such interfaces by up to about 30%. So the other methods are the better guide. In r²SCAN, at the interface, the cell without the guest is magnetic, which may be an artefact. In r²SCAN, PBEsol and RPBE, on the faces, the cell without the guest is magnetic, and the guest can change its moments. The clean CoSi parts more easily within itself, so this isn't where the joint would break, and its own atoms may also gain by staying on the other face.", "r²SCAN": -0.1, "PBEsol": 0.08, "RPBE": 0.01}, {"member": "B as an interstitial", "note": "r²SCAN gives CoSi moments here that are probably that functional's error, and which have moved its values at such interfaces by up to about 30%. So the other methods are the better guide. In r²SCAN, at the interface, the cell without the guest is magnetic, which may be an artefact. In r²SCAN, PBEsol and RPBE, on the faces, the cell without the guest is magnetic, and the guest can change its moments. The clean CoSi parts more easily within itself, so this isn't where the joint would break, and its own atoms may also gain by staying on the other face.", "r²SCAN": 0.81, "PBEsol": 0.72, "RPBE": 0.76}, {"member": "C as an interstitial", "note": "r²SCAN gives CoSi moments here that are probably that functional's error, and which have moved its values at such interfaces by up to about 30%. So the other methods are the better guide. In r²SCAN, at the interface, the cell without the guest is magnetic, which may be an artefact. In r²SCAN, PBEsol and RPBE, on the faces, the cell without the guest is magnetic, and the guest can change its moments. The clean CoSi parts more easily within itself, so this isn't where the joint would break, and its own atoms may also gain by staying on the other face.", "r²SCAN": 1.28, "PBEsol": 1.36, "RPBE": 1.16}, {"member": "N as an interstitial", "note": "r²SCAN gives CoSi moments here that are probably that functional's error, and which have moved its values at such interfaces by up to about 30%. So the other methods are the better guide. In r²SCAN, at the interface, the cell without the guest is magnetic, which may be an artefact. In r²SCAN, PBEsol and RPBE, on the faces, the cell without the guest is magnetic, and the guest can change its moments. The clean CoSi parts more easily within itself, so this isn't where the joint would break, and its own atoms may also gain by staying on the other face.", "r²SCAN": 0.54, "PBEsol": 0.84, "RPBE": 0.62}, {"member": "O as an interstitial", "note": "r²SCAN gives CoSi moments here that are probably that functional's error, and which have moved its values at such interfaces by up to about 30%. So the other methods are the better guide. In r²SCAN, in the perfect crystal, the final single point has forces of up to 0.46 eV/Å, so the form may lie somewhat lower. In r²SCAN, at the interface, the final single point has forces of up to 0.26 eV/Å, so the form may lie somewhat lower. In r²SCAN, at the interface, the cell without the guest is magnetic, which may be an artefact. In r²SCAN, PBEsol and RPBE, on the faces, the cell without the guest is magnetic, and the guest can change its moments. The clean CoSi parts more easily within itself, so this isn't where the joint would break, and its own atoms may also gain by staying on the other face.", "r²SCAN": -0.05, "PBEsol": -0.04, "RPBE": -0.19}, {"member": "F as an interstitial", "note": "r²SCAN gives CoSi moments here that are probably that functional's error, and which have moved its values at such interfaces by up to about 30%. So the other methods are the better guide. In r²SCAN, in the perfect crystal, the final single point has forces of up to 0.46 eV/Å, so the form may lie somewhat lower. In r²SCAN, at the interface, the cell without the guest is magnetic, which may be an artefact. In r²SCAN, PBEsol and RPBE, on the faces, the cell without the guest is magnetic, and the guest can change its moments. The clean CoSi parts more easily within itself, so this isn't where the joint would break, and its own atoms may also gain by staying on the other face.", "r²SCAN": -1.6, "PBEsol": -1.75, "RPBE": -1.91}], "agreement": {"margin": 0.05, "all methods": {"on_each_member's_sign": {"agree": 4, "disagree": 1, "too_close_to_tell": 1}, "on_each_pair's_order": {"agree": 13, "disagree": 1, "too_close_to_tell": 1}}, "PBEsol against r²SCAN": {"on_each_member's_sign": {"agree": 4, "disagree": 1, "too_close_to_tell": 1}, "on_each_pair's_order": {"agree": 13, "disagree": 1, "too_close_to_tell": 1}, "mean_difference": 0.055, "mean_absolute_difference_as_percent_of_the_mean_size": 18.5, "mean_absolute_difference_in_changes_between_members_as_percent_of_their_mean_size": 17.7}, "RPBE against r²SCAN": {"on_each_member's_sign": {"agree": 4, "disagree": 0, "too_close_to_tell": 2}, "on_each_pair's_order": {"agree": 14, "disagree": 0, "too_close_to_tell": 1}, "mean_difference": -0.0717, "mean_absolute_difference_as_percent_of_the_mean_size": 18.5, "mean_absolute_difference_in_changes_between_members_as_percent_of_their_mean_size": 16.0}}}, {"quantity": "change in the ideal work of separation, in eV for each guest, when the interface is parted into two free faces, with the guest on the face of the other material", "methods_and_checks": ["r²SCAN relaxations, from a learned potential's search, with the other methods as single points on those structures, scaled to their own lattices. They're at 0 K, with one guest in a small periodic cell. A guest is kept to its named sort of site, in the bulk too, though it may prefer another. In our tests on 6 cases at interfaces, twice the area moved the lowest segregation energy by 0.04 eV on average (8% of the mean size, and at most 0.11 eV), and the change in the work of separation by 0.07 eV on average (8% of the mean size, and at most 0.18 eV). Harder searches on other potentials found a form over 0.05 eV lower, in the bulk or at the interface, in none of 20 random cases, and on the faces in 4 of 20. None of those tests had a compound wire or SiO2. An added guest in a conducting compound has many forms. This sort missed its lab check, of the sign of a guest's effect on adhesion. With the guest in the lowest form that counted on either face, r²SCAN (in some cases r²SCAN+rVV10) had the right sign in 12 of 13 cases where it lowers a measured adhesion, and in 6 of 11 where it raises one (3 of 11 before we found values on oxides' faces unsound, and stopped counting them). With the guest kept on the wire's face those were 9 of 13 and 9 of 11. Most of the measurements are loose, and a bare face can be far more reactive than a real one."], "members": [{"member": "H as an interstitial", "note": "r²SCAN gives CoSi moments here that are probably that functional's error, and which have moved its values at such interfaces by up to about 30%. So the other methods are the better guide. In r²SCAN, at the interface, the cell without the guest is magnetic, which may be an artefact. In r²SCAN, PBEsol and RPBE, on the faces, the cell without the guest is magnetic, and the guest can change its moments. The clean CoSi parts more easily within itself, so this isn't where the joint would break, and its own atoms may also gain by staying on the other face.", "r²SCAN": -1.03, "PBEsol": -0.98, "RPBE": -1.01}, {"member": "B as an interstitial", "note": "r²SCAN gives CoSi moments here that are probably that functional's error, and which have moved its values at such interfaces by up to about 30%. So the other methods are the better guide. In r²SCAN, at the interface, the cell without the guest is magnetic, which may be an artefact. In r²SCAN, PBEsol and RPBE, on the faces, the cell without the guest is magnetic, and the guest can change its moments. The clean CoSi parts more easily within itself, so this isn't where the joint would break, and its own atoms may also gain by staying on the other face.", "r²SCAN": 0.64, "PBEsol": 0.83, "RPBE": 0.68}, {"member": "C as an interstitial", "note": "r²SCAN gives CoSi moments here that are probably that functional's error, and which have moved its values at such interfaces by up to about 30%. So the other methods are the better guide. In r²SCAN, at the interface, the cell without the guest is magnetic, which may be an artefact. In r²SCAN, PBEsol and RPBE, on the faces, the cell without the guest is magnetic, and the guest can change its moments. The clean CoSi parts more easily within itself, so this isn't where the joint would break, and its own atoms may also gain by staying on the other face.", "r²SCAN": -0.41, "PBEsol": -0.14, "RPBE": -0.43}, {"member": "N as an interstitial", "note": "r²SCAN gives CoSi moments here that are probably that functional's error, and which have moved its values at such interfaces by up to about 30%. So the other methods are the better guide. In r²SCAN, at the interface, the cell without the guest is magnetic, which may be an artefact. In r²SCAN, PBEsol and RPBE, on the faces, the cell without the guest is magnetic, and the guest can change its moments. The clean CoSi parts more easily within itself, so this isn't where the joint would break, and its own atoms may also gain by staying on the other face.", "r²SCAN": -1.84, "PBEsol": -1.74, "RPBE": -1.88}, {"member": "O as an interstitial", "note": "r²SCAN gives CoSi moments here that are probably that functional's error, and which have moved its values at such interfaces by up to about 30%. So the other methods are the better guide. In r²SCAN, in the perfect crystal, the final single point has forces of up to 0.46 eV/Å, so the form may lie somewhat lower. In r²SCAN, at the interface, the final single point has forces of up to 0.26 eV/Å, so the form may lie somewhat lower. In r²SCAN, at the interface, the cell without the guest is magnetic, which may be an artefact. In r²SCAN, PBEsol and RPBE, on the faces, the cell without the guest is magnetic, and the guest can change its moments. The clean CoSi parts more easily within itself, so this isn't where the joint would break, and its own atoms may also gain by staying on the other face.", "r²SCAN": -2.7, "PBEsol": -2.66, "RPBE": -2.71}, {"member": "F as an interstitial", "note": "r²SCAN gives CoSi moments here that are probably that functional's error, and which have moved its values at such interfaces by up to about 30%. So the other methods are the better guide. In r²SCAN, in the perfect crystal, the final single point has forces of up to 0.46 eV/Å, so the form may lie somewhat lower. In r²SCAN, at the interface, the cell without the guest is magnetic, which may be an artefact. In r²SCAN, PBEsol and RPBE, on the faces, the cell without the guest is magnetic, and the guest can change its moments. The clean CoSi parts more easily within itself, so this isn't where the joint would break, and its own atoms may also gain by staying on the other face.", "r²SCAN": -3.22, "PBEsol": -3.2, "RPBE": -3.22}], "agreement": {"margin": 0.05, "all methods": {"on_each_member's_sign": {"agree": 6, "disagree": 0}, "on_each_pair's_order": {"agree": 15, "disagree": 0}}, "PBEsol against r²SCAN": {"on_each_member's_sign": {"agree": 6, "disagree": 0}, "on_each_pair's_order": {"agree": 15, "disagree": 0}, "mean_difference": 0.112, "mean_absolute_difference_as_percent_of_the_mean_size": 6.8, "mean_absolute_difference_in_changes_between_members_as_percent_of_their_mean_size": 6.5}, "RPBE against r²SCAN": {"on_each_member's_sign": {"agree": 6, "disagree": 0}, "on_each_pair's_order": {"agree": 15, "disagree": 0}, "mean_difference": -0.00167, "mean_absolute_difference_as_percent_of_the_mean_size": 1.3, "mean_absolute_difference_in_changes_between_members_as_percent_of_their_mean_size": 2.0}}}]}